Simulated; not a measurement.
{"formula": "MgNi2Ga5", "space_group": "Immm", "property": "electric field gradients and quadrupole couplings", "method": {"name": "r²SCAN", "program": "our DFT code", "known_error": "In our tests on 74 crystals, 83 quadrupole couplings of various elements lay typically 10% from the measured ones, and within 25% four times in five, though small ones can be far off."}, "notes": ["The gradients are for atoms at rest. Vzz is the tensor's principal value of largest size. A coupling is the size of eQVzz/h, for the isotope's tabulated quadrupole moment Q (Stone, IAEA, INDC(NDS)-0833, 2021). A site's number counts its element's sites in the structure's order.", "The gradient at Ni is less sure than the known error says. In our repeats of gradients over 0.3 × 10²¹ V/m² that passed our other checks, our DFT code's and VASP's sizes differed by over a quarter at 17 of 48 sites of Ni and 12 of 44 of Ir, against 4% of all others."], "caution": "Some of these results are doubtful; see the notes after them.", "structure": {"cell": {"a": 3.662, "b": 7.509, "c": 9.034}, "sites": [["Mg", "2a", 0, 0, 0], ["Ni", "4j", 0.5, 0, 0.243], ["Ga", "2d", 0.5, 0, 0.5], ["Ga", "8l", 0, 0.1946, 0.3445]], "relaxed_in": "r²SCAN", "starting_structure": "a calculated one from the Alexandria database"}, "values": {"sites": {"Mg": {"Vzz_1e21_V_per_m2": 2.06, "asymmetry": 0.57, "isotope": "25Mg", "quadrupole_coupling_size_MHz": 9.93, "highest_NQR_line_MHz": 2.82}, "Ni": {"Vzz_1e21_V_per_m2": 1.8, "asymmetry": 0.6, "isotope": "61Ni", "quadrupole_coupling_size_MHz": 7.07, "highest_NQR_line_MHz": 3.74}, "Ga1": {"Vzz_1e21_V_per_m2": -12.2, "asymmetry": 0.17, "Vzz_axis": "along c (towards a neighbouring Ni)", "isotope": "69Ga", "quadrupole_coupling_size_MHz": 50.5, "highest_NQR_line_MHz": 25.4}, "Ga2": {"Vzz_1e21_V_per_m2": -4.79, "asymmetry": 0.54, "Vzz_axis": "towards a neighbouring Ni", "isotope": "69Ga", "quadrupole_coupling_size_MHz": 19.8, "highest_NQR_line_MHz": 10.4}}}, "ground_state": {"method": "r²SCAN", "program": "our DFT code", "energy_above_hull_meV_per_atom": 111, "magnetic_order": "none"}, "notes_on_the_results": {"notes": ["By Löwdin's projections, Ga1's p orbital along the axis of Vzz holds 0.87 electrons, and the two across it 0.65 each on average; Ga2's p orbital along the axis of Vzz holds 0.85 electrons, and the two across it 0.75 each on average. These counts move charge from anions to cations, so they compare only between sites with like neighbours, and to about 0.03 electron. In our tests such counts followed large changes of a gradient, but not always those of about 10%.", "At Mg and Ni, a coarser mesh of k-points may change the gradient by up to a quarter, or by 0.04 × 10²¹ V/m² where it is small."]}, "run_times": {"this_property": ["Our DFT code, r²SCAN single point with electric field gradients, 2 runs (8 atoms): 11 s (1,728 k-points) and 24 s (3,456 k-points) on 16 vCPUs (AMD EPYC).", "Our DFT code, r²SCAN single point (8 atoms, 768 k-points): 20 s on 4 vCPUs (AMD EPYC).", "Together these used 11 vCPU-minutes."]}}